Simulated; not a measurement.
{"material": "amorphous SiO₂/largely crystalline HfO₂ with an oxide layer of 75% V and 25% Sr", "family": "dipole layers between amorphous silica and largely crystalline hafnia", "design": {"dopant": "V", "codopant": "Sr", "share": 25}, "added_cations_1e14_per_cm2": {"Sr": 1.81, "V": 5.44}, "method": "Learned potentials made this structure. NEP89 quenched the two films, and PET-MAD relaxed them, and then, with every mass set to 25 u, melted the middle of the stack at 5000 K, held it at 3200 K for 4.5 ps, cooled it to 1400 K in 9 ps and then to 100 K, and relaxed it. r²SCAN at 500 eV (PAW, Γ point, dipole correction) then relaxed it for up to 12 steps, towards 0.12 eV/Å. Atoms tagged 0 stayed where the potentials put them, and those tagged 2 moved as one body. The undoped stacks' and crystalline oxides' values were calculated beforehand in the DFT code, with the same PAW files. A threshold shift is the vacuum step of a blank, which is the same stack with a layer of HfO₂, less this stack's.", "check_against_measurements": "This method missed its check: for six elements, differences between mean shifts were 0.32 V off, where 0.25 was allowed and predicting no change gives 0.44. That supports a large change's direction, and not its size. The other quantities are unchecked. Measured with Sr alone, in other stacks: the most negative of five caps of unknown dose (Kirsch et al., Applied Physics Letters, 2008), whose shifts were 0.25 to 0.6 V in size (Sivasubramani et al., VLSI Symposium 2007). No measured shift was compared for V.", "limits": "There is no silicon channel, gate metal or fixed charge, and the layer was put at the interface by hand. The potentials have no explicit long-range electrostatics. PET-MAD's energies favour large dipoles more than r²SCAN's do, so it probably exaggerates differences between layers. The slab's free faces can set its gap. The melt's height is fixed by an assumed volume for each oxide, which the added thickness mostly repeats.", "note": "This is one small glass. Its step scatters from glass to glass by 0.6 to 1.2 V, depending on the layer, so only the mean of many is a prediction. A state's shares are as the DFT code divides it among the atoms, and another division would give other shares.", "zero_of_the_shifts": "The blank only adds HfO₂ to HfO₂, which should shift nothing, yet its vacuum step lies 0.26 ± 0.05 V from that of the stack with no layer, for an unknown cause. So the zero of these shifts is unsure by about that much, and those from the blank were mostly more negative than the measured ones.", "threshold_shift_of_all_cells_V": {"mean": -0.378, "standard_error": 0.071, "cells": 126, "mean_from_the_stack_with_no_layer": -0.111}, "r2SCAN": {"vacuum_step_hafnia_less_silica_eV": -2.468, "slab_gap_eV": 0.773, "highest_filled_state_shares": {"Si": 0.04, "O": 0.94, "Hf": 0.0, "V": 0.0, "Sr": 0.01}, "lowest_empty_state_shares": {"Si": 0.01, "O": 0.26, "Hf": 0.0, "V": 0.73, "Sr": 0.0}, "threshold_shift_V": 0.386, "largest_force_left_eV_per_angstrom": 0.07, "dopants": {"Sr": {"effective_coordination_number": 4.48, "oxygen_bond_angstrom": 2.476, "share_of_its_oxygens_on_Si": 0.67, "share_of_its_oxygens_on_Hf": 0.67}, "V": {"effective_coordination_number": 3.65, "oxygen_bond_angstrom": 1.706, "share_of_its_oxygens_on_Si": 0.24, "share_of_its_oxygens_on_Hf": 0.67}}, "Si_O_Si_bridges": 40, "oxygens_on_one_Si": 16, "O_O_bonds": 0}, "structure_from_the_learned_potentials": {"cell_angstrom": [10.5, 10.5, 30.0], "elements": "Si Si Si O O Si O Si O O O O O Si O Si O Si O O O Si O O Si O O O O O Si Si Si O Si Si O Si O O O O Si O Si O O O O O Si Si O O O Si Si O O O Si O O Si O O O O O O O O Hf O O O Hf O O O O O O O O O O O Hf Hf O O O O Hf O Hf Hf Hf Hf Hf O O O O Hf O Hf O Hf Hf O O O O Hf O O Hf O Hf Hf Hf O O Hf Hf O Hf Hf O O O O Hf O O O O O O O O O O V V O O V O O Sr O V O Sr O O O V O V O O O O O O", "tags": "1000001001111010101000100000111111001100000110100011111111101111011010001222122122122221111112211121212112121222112111222112211122122121112212211111111111111111111111111", "positions_angstrom": [[4.958, 4.845, 11.378], [4.351, 6.326, 8.939], [2.448, 8.462, 8.09], [2.838, 4.144, 6.25], [7.627, 9.33, 5.392], [5.653, 1.527, 7.84], [5.119, 0.761, 9.145], [7.677, 0.293, 6.087], [6.146, 0.677, 6.52], [10.08, 2.533, 13.356], [8.606, 10.153, 11.887], [4.225, 6.085, 10.558], [2.092, 8.175, 17.406], [7.079, 5.138, 6.193], [5.121, 2.318, 14.042], [1.261, 4.443, 6.5], [0.858, 3.189, 10.449], [0.442, 7.311, 6.441], [3.892, 9.777, 11.118], [1.574, 8.473, 6.707], [0.241, 3.421, 5.699], [9.214, 2.897, 6.015], [8.871, 4.761, 12.052], [8.537, 1.519, 5.356], [8.112, 7.9, 6.023], [5.745, 7.101, 8.781], [7.882, 7.853, 7.643], [10.353, 6.924, 7.892], [9.086, 4.14, 9.646], [7.269, 0.75, 13.862], [0.139, 7.444, 9.438], [9.609, 10.248, 10.641], [8.081, 4.938, 10.654], [0.341, 5.97, 10.179], [7.291, 6.694, 8.633], [4.309, 4.074, 6.929], [2.024, 1.952, 12.497], [7.62, 9.841, 13.132], [3.362, 9.729, 8.438], [4.557, 2.524, 7.241], [8.149, 4.062, 5.631], [8.451, 0.153, 7.505], [8.473, 1.536, 8.373], [9.729, 8.703, 10.051], [3.77, 0.097, 9.78], [7.405, 5.312, 7.784], [1.543, 8.232, 9.414], [3.285, 7.091, 8.005], [7.002, 2.208, 8.443], [9.685, 7.836, 5.588], [3.548, 8.962, 17.31], [9.094, 3.858, 13.369], [8.044, 6.471, 10.045], [1.927, 4.827, 13.326], [7.631, 3.361, 13.764], [6.714, 2.174, 14.387], [1.507, 1.752, 10.908], [9.019, 0.973, 9.76], [2.047, 1.971, 14.946], [4.376, 4.826, 8.363], [0.767, 5.693, 13.981], [6.504, 4.579, 10.851], [0.52, 0.445, 11.085], [0.214, 4.414, 9.566], [0.984, 4.418, 8.12], [2.666, 1.326, 9.9], [0.835, 10.149, 13.837], [9.368, 2.627, 7.613], [6.884, 2.282, 16.006], [7.318, 6.586, 5.458], [1.026, 5.926, 5.862], [5.529, 4.662, 6.003], [7.179, 10.437, 20.791], [3.784, 6.436, 22.821], [6.271, 1.19, 24.58], [3.784, 9.936, 22.823], [5.821, 2.988, 20.288], [6.313, 6.437, 22.624], [1.066, 6.432, 22.645], [5.312, 4.79, 20.962], [6.27, 4.688, 24.578], [3.471, 1.183, 24.641], [2.29, 0.794, 20.58], [8.711, 8.184, 24.644], [1.025, 4.683, 24.601], [6.271, 8.193, 24.574], [9.04, 2.93, 22.829], [5.771, 2.785, 18.338], [4.031, 9.868, 19.989], [7.396, 3.676, 17.467], [4.355, 6.526, 15.763], [8.989, 5.064, 17.727], [10.133, 1.191, 21.06], [6.313, 9.944, 22.62], [2.322, 6.434, 24.224], [6.209, 9.896, 19.197], [1.649, 6.931, 20.666], [0.645, 6.934, 17.326], [10.158, 1.181, 23.124], [7.721, 8.724, 18.272], [7.564, 9.935, 24.208], [10.388, 8.127, 21.047], [1.067, 9.935, 22.643], [0.925, 3.001, 19.685], [3.553, 3.909, 15.534], [2.322, 2.932, 24.224], [8.976, 2.32, 18.102], [10.155, 4.681, 23.126], [7.277, 7.138, 19.604], [7.563, 6.434, 24.211], [2.322, 9.934, 24.225], [9.04, 9.932, 22.827], [5.688, 5.586, 18.098], [8.754, 9.714, 19.854], [6.315, 2.933, 22.621], [9.316, 2.87, 20.141], [6.853, 5.047, 15.908], [5.109, 1.005, 20.943], [7.563, 2.931, 24.21], [3.471, 8.184, 24.64], [4.902, 4.686, 23.105], [3.569, 3.493, 13.272], [5.158, 6.587, 19.914], [1.068, 2.928, 22.642], [3.786, 2.935, 22.825], [8.937, 5.947, 19.461], [0.416, 9.957, 20.306], [3.465, 10.412, 18.163], [4.901, 8.188, 23.102], [4.903, 1.186, 23.104], [2.219, 8.816, 20.236], [1.027, 8.185, 24.601], [8.709, 4.681, 24.642], [9.441, 7.672, 18.139], [10.156, 8.184, 23.126], [9.781, 4.677, 20.959], [7.591, 1.817, 20.588], [4.015, 9.403, 15.854], [1.027, 1.185, 24.601], [8.713, 1.18, 24.643], [7.646, 4.115, 19.612], [9.041, 6.433, 22.832], [3.47, 4.685, 24.639], [4.923, 8.299, 21.016], [4.447, 8.132, 18.448], [0.876, 1.46, 13.968], [5.947, 6.281, 16.569], [1.342, 6.023, 15.513], [9.883, 4.917, 14.327], [10.386, 8.707, 14.233], [8.737, 9.049, 14.133], [3.522, 3.064, 20.138], [4.417, 1.501, 16.484], [4.086, 3.47, 11.35], [9.659, 0.846, 17.25], [6.423, 8.872, 12.941], [4.216, 8.532, 13.055], [6.84, 7.707, 16.7], [0.298, 0.167, 18.346], [0.034, 8.328, 15.804], [3.013, 5.401, 16.041], [2.577, 5.349, 17.585], [2.112, 2.5, 20.744], [0.463, 7.218, 13.4], [8.394, 10.248, 17.061], [10.234, 1.196, 15.717], [0.58, 6.169, 19.211], [3.266, 6.12, 20.082], [4.764, 5.156, 12.974]]}, "structure_after_r2SCAN": {"cell_angstrom": [10.5, 10.5, 30.0], "elements": "Si Si Si O O Si O Si O O O O O Si O Si O Si O O O Si O O Si O O O O O Si Si Si O Si Si O Si O O O O Si O Si O O O O O Si Si O O O Si Si O O O Si O O Si O O O O O O O O Hf O O O Hf O O O O O O O O O O O Hf Hf O O O O Hf O Hf Hf Hf Hf Hf O O O O Hf O Hf O Hf Hf O O O O Hf O O Hf O Hf Hf Hf O O Hf Hf O Hf Hf O O O O Hf O O O O O O O O O O V V O O V O O Sr O V O Sr O O O V O V O O O O O O", "tags": "1000001001111010101000100000111111001100000110100011111111101111011010001222122122122221111112211121212112121222112111222112211122122121112212211111111111111111111111111", "positions_angstrom": [[5.027, 4.868, 11.387], [4.351, 6.326, 8.939], [2.448, 8.462, 8.09], [2.838, 4.144, 6.25], [7.627, 9.33, 5.392], [5.653, 1.527, 7.84], [5.144, 0.746, 9.142], [7.677, 0.293, 6.087], [6.146, 0.677, 6.52], [10.239, 2.726, 13.327], [8.748, 10.22, 11.95], [4.254, 6.063, 10.558], [2.246, 8.381, 17.432], [7.079, 5.138, 6.193], [5.321, 2.388, 14.098], [1.261, 4.443, 6.5], [0.882, 3.237, 10.448], [0.442, 7.311, 6.441], [3.842, 9.919, 11.145], [1.574, 8.473, 6.707], [0.241, 3.421, 5.699], [9.214, 2.897, 6.015], [8.967, 4.921, 12.039], [8.537, 1.519, 5.356], [8.112, 7.9, 6.023], [5.745, 7.101, 8.781], [7.882, 7.853, 7.643], [10.353, 6.924, 7.892], [9.105, 4.156, 9.656], [7.562, 0.909, 13.996], [0.135, 7.462, 9.429], [9.65, 10.278, 10.624], [8.131, 4.992, 10.656], [0.356, 5.996, 10.176], [7.291, 6.694, 8.633], [4.309, 4.074, 6.929], [2.085, 1.993, 12.409], [7.769, 9.992, 13.214], [3.362, 9.729, 8.438], [4.557, 2.524, 7.241], [8.149, 4.062, 5.631], [8.451, 0.153, 7.505], [8.473, 1.536, 8.373], [9.733, 8.728, 10.051], [3.766, 0.142, 9.748], [7.405, 5.312, 7.784], [1.539, 8.245, 9.408], [3.285, 7.091, 8.005], [7.002, 2.208, 8.443], [9.685, 7.836, 5.588], [3.651, 9.241, 17.297], [9.234, 4.046, 13.354], [8.071, 6.512, 10.034], [2.095, 4.935, 13.454], [7.788, 3.52, 13.768], [6.923, 2.33, 14.443], [1.541, 1.793, 10.816], [8.996, 0.987, 9.774], [2.323, 2.198, 14.797], [4.376, 4.826, 8.363], [0.942, 5.832, 14.075], [6.57, 4.601, 10.869], [0.58, 0.479, 10.988], [0.225, 4.449, 9.557], [0.984, 4.418, 8.12], [2.696, 1.409, 9.794], [0.91, 10.367, 13.82], [9.368, 2.627, 7.613], [7.092, 2.576, 16.049], [7.318, 6.586, 5.458], [1.026, 5.926, 5.862], [5.529, 4.662, 6.003], [7.302, 10.851, 20.728], [3.942, 6.888, 22.792], [6.429, 1.642, 24.551], [3.942, 10.388, 22.793], [5.998, 3.425, 20.263], [6.472, 6.889, 22.594], [1.224, 6.884, 22.615], [5.487, 5.227, 20.926], [6.428, 5.14, 24.548], [3.63, 1.635, 24.612], [2.461, 1.233, 20.537], [8.869, 8.636, 24.614], [1.184, 5.135, 24.571], [6.429, 8.645, 24.544], [9.198, 3.382, 22.799], [5.944, 3.19, 18.322], [4.172, 10.293, 19.956], [7.569, 4.054, 17.435], [4.512, 6.767, 15.754], [9.211, 5.471, 17.726], [10.326, 1.633, 21.029], [6.471, 10.395, 22.59], [2.481, 6.886, 24.194], [6.353, 10.328, 19.11], [1.8, 7.36, 20.638], [0.72, 7.212, 17.318], [10.316, 1.633, 23.094], [7.874, 9.134, 18.215], [7.722, 10.387, 24.179], [10.526, 8.56, 21.01], [1.226, 10.387, 22.613], [1.081, 3.445, 19.622], [3.82, 4.09, 15.58], [2.48, 3.384, 24.194], [9.164, 2.708, 18.077], [10.313, 5.133, 23.097], [7.43, 7.574, 19.58], [7.722, 6.886, 24.181], [2.481, 10.386, 24.195], [9.198, 10.384, 22.797], [5.921, 5.969, 18.071], [8.896, 10.154, 19.81], [6.473, 3.385, 22.591], [9.485, 3.288, 20.105], [7.061, 5.39, 15.881], [5.264, 1.437, 20.896], [7.721, 3.383, 24.18], [3.629, 8.636, 24.61], [5.06, 5.138, 23.075], [3.724, 3.561, 13.344], [5.315, 7.027, 19.862], [1.226, 3.38, 22.612], [3.944, 3.387, 22.795], [9.083, 6.366, 19.459], [0.57, 10.386, 20.277], [3.558, 10.709, 18.121], [5.059, 8.64, 23.073], [5.061, 1.638, 23.074], [2.372, 9.245, 20.227], [1.185, 8.637, 24.571], [8.868, 5.133, 24.612], [9.582, 8.063, 18.139], [10.314, 8.636, 23.096], [9.934, 5.097, 20.945], [7.759, 2.228, 20.57], [4.101, 9.656, 15.83], [1.185, 1.637, 24.571], [8.871, 1.632, 24.613], [7.818, 4.522, 19.576], [9.199, 6.885, 22.802], [3.628, 5.137, 24.609], [5.105, 8.754, 20.981], [4.621, 8.474, 18.416], [1.056, 1.676, 13.9], [6.129, 6.632, 16.521], [1.469, 6.134, 15.638], [10.013, 5.103, 14.321], [10.537, 8.878, 14.214], [8.863, 9.088, 14.157], [3.66, 3.515, 20.127], [4.597, 1.812, 16.535], [4.164, 3.483, 11.412], [9.865, 1.238, 17.235], [6.484, 9.139, 13.052], [4.245, 8.986, 13.233], [6.989, 8.083, 16.666], [0.509, 0.563, 18.328], [0.246, 8.607, 15.799], [3.225, 5.568, 16.081], [2.947, 5.481, 17.643], [2.249, 2.936, 20.699], [0.696, 7.37, 13.481], [8.631, 10.612, 17.001], [10.517, 1.58, 15.745], [0.744, 6.543, 19.209], [3.428, 6.562, 20.09], [4.9, 5.173, 12.996]]}, "run_times": ["melt and quench of 2 cells with the learned potential PET-MAD, 64 runs (169 atoms): 2,301 to 7,429 s each on 4 vCPUs (AMD EPYC, Intel Xeon).", "r²SCAN relaxation, 128 runs (169 atoms): 111 to 795 s each on 16 vCPUs (AMD EPYC, Intel Xeon).", "HSE06 single point, 4 runs (169 atoms): 723 to 1,147 s each on 16 vCPUs (AMD EPYC, Intel Xeon)."]}